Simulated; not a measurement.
{"formula": "CuAlS2", "space_group": "I-42d", "property": "band gap", "method": {"name": "HSE06, without phonons or spin–orbit coupling, but for the values that name the coupling", "program": "dft", "known_error": "In our tests on 80 compounds of Cu or Ag, HSE06 missed the measured gap by 0.35 eV on average, and was usually too narrow."}, "structure": {"cell": {"a": 5.294, "c": 10.478}, "sites": [["Cu", "4a", 0, 0, 0], ["Al", "4b", 0, 0, 0.5], ["S", "8d", 0.2568, 0.25, 0.125]], "relaxed_in": "r²SCAN", "starting_structure": "a measured one from the Crystallography Open Database"}, "values": {"band_gap_eV": 3.16, "gap_type": "direct", "valence_top_at": "Γ", "conduction_bottom_at": "Γ", "least_direct_gap_eV": 3.16, "band_gap_with_spin_orbit_eV": 3.15}, "measured": ["The measured band gap is 3.55 eV, as the free exciton's energy, at 10 or 77 K, by photoluminescence, on a single crystal, taken here to be of the form with space group I-42d (Shirakata et al., Japanese Journal of Applied Physics, 1992).", "A measured gap includes the effects of vibrations and of spin–orbit coupling, which usually narrow it, and an optical one is lower again by the exciton's binding. Where the gap is indirect, a value that isn't said to be direct or indirect may be the lowest direct gap.", "Measured: band gap 3.5 eV (chalcopyrite, direct).", "Measured: band gap 3.5 eV (chalcopyrite, 298 K).", "Measured: band gap 3.6 eV (chalcopyrite).", "Measured: band gap 3.35 eV (chalcopyrite).", "Measured: band gap 3.49 eV (300 K, optical).", "Measured: band gap 3.49 eV (chalcopyrite, direct)."], "ground_state": {"method": "r²SCAN", "program": "dft", "energy_above_hull_meV_per_atom": 0, "band_gap_eV": 2.28, "magnetic_order": "none"}, "notes_on_the_results": {"notes": ["The gap with spin–orbit coupling is HSE06's, less the 0.01 eV that the coupling takes from the gap in r²SCAN on this structure."]}, "run_times": {"this_property": ["HSE06 single point with band energies (8 atoms, 75 k-points, bands at 2 k-points): 15 s on 16 vCPUs (AMD EPYC).", "r²SCAN+SOC single point with band energies (8 atoms, 75 k-points, with a search for the band edges): 32 s on 16 vCPUs (Intel Xeon).", "Together these used 13 vCPU-minutes.", "Of these, the runs added for a study of the band edges with spin–orbit coupling used 8.5 vCPU-minutes."]}}